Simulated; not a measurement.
{"formula": "Sc3Ru2Cd", "space_group": "P4/mmm", "property": "plasma frequency and Fermi velocity", "method": {"name": "r²SCAN", "program": "Our DFT code and BoltzTraP2 26.3.1", "known_error": "In our tests on 28 metals, its plasma frequencies missed the measured ones by 13% in the median and were mostly too high, most of all in the magnets Fe and FeSn, at 1.7 and 2.6 times the measured."}, "notes": ["BoltzTraP2 interpolated the bands from 462 irreducible k-points. The sums over the Fermi surface are at 300 K, without spin–orbit coupling. The plasma frequency is Drude's, unscreened. All electrons are taken to have one mean free path λ, which isn't calculated. Correlations that make electrons heavier are left out."], "values": {"plasma_frequency_eV": 5.17, "rms_fermi_velocity_1e5_m_per_s": 5.59, "resistivity_times_mean_free_path_1e-16_ohm_m2": 10.9, "lowest_plasma_frequency_eV": 5.07, "highest_plasma_frequency_eV": 5.36, "resistivity_times_mean_free_path_along_best_axis_1e-16_ohm_m2": 10.8, "resistivity_times_mean_free_path_along_worst_axis_1e-16_ohm_m2": 11.0}, "structure": {"cell": {"a": 3.247, "c": 10.355}, "sites": [["Sc", "1a", 0, 0, 0], ["Sc", "2g", 0, 0, 0.2977], ["Ru", "2h", 0.5, 0.5, 0.1574], ["Cd", "1d", 0.5, 0.5, 0.5]], "relaxed_in": "r²SCAN", "starting_structure": "a calculated one, made by putting other elements into a structure from the Materials Project or the Crystallography Open Database and relaxing it with the learned potential PET-OMat"}, "ground_state": {"method": "r²SCAN", "program": "our DFT code", "energy_above_hull_meV_per_atom": 0, "magnetic_order": "none"}, "repeats": [{"of": "a sum over the Fermi surface", "report": ["Fermi surface at 300 K, on the structure that our DFT code relaxed, by BoltzTraP2 on VASP's bands in r²SCAN without spin–orbit coupling.", "The plasma frequency is 5.07 eV in the ab plane and 5.35 along c, with a root mean square of 5.16. The root-mean-square velocity is 5.58 × 10⁵ m/s. On its own k-mesh and at 300 K, this sum has 0.60 states per eV and atom at the Fermi level.", "With one mean free path for all electrons, the resistivity times that path is 11.0 × 10⁻¹⁶ Ω m² in the ab plane and 10.8 along c, with a harmonic mean of 10.9.", "Each run chooses its own uniform k-mesh, which here has 5,292 points, so part of any difference from another run may be the mesh's."], "run_times": {"this_calculation": ["BoltzTraP2, band interpolation and Boltzmann transport, 3 runs (6 atoms, 5 bands): from 7 s (84 irreducible k-points) to 12 s (192 irreducible k-points) on 4 vCPUs, summing to 28 s."]}}], "notes_on_the_results": {"notes": ["The plasma frequency is 5.07 eV in the ab plane and 5.36 along c, with a root mean square of 5.17. On their own k-mesh, these sums have 0.60 states per eV and atom at the Fermi level.", "The resistivity times λ is 11.0 × 10⁻¹⁶ Ω m² in the ab plane and 10.8 along c, with a harmonic mean of 10.9."]}, "run_times": {"this_property": ["Our DFT code, r²SCAN single point with band energies, 4 runs (6 atoms, 392 k-points): from 15 s (bands at 84 k-points) to 29 s (bands at 320 k-points) on 4 vCPUs (Intel Xeon), summing to 90 s.", "Our DFT code, r²SCAN single point with band energies (6 atoms, 392 k-points, bands at 462 k-points): 5 s on 16 vCPUs (Intel Xeon).", "BoltzTraP2, band interpolation and Boltzmann transport, 3 runs (6 atoms, 5 bands): from 8 s (84 irreducible k-points) to 10 s (462 irreducible k-points) on 4 vCPUs (Intel Xeon), summing to 27 s.", "Together these used 9.1 vCPU-minutes."]}}